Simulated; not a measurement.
{"formula": "Rb2KCaF5", "space_group": "P4/mmm", "property": "spin–orbit splittings at the band edges", "method": {"name": "r²SCAN with spin–orbit coupling", "program": "dft", "known_error": "In our tests on 11 semiconductors with no atom heavier than tellurium, r²SCAN's split-off energies were typically 5% under the measured ones (in Carrier and Wei, arXiv:cond-mat/0403409), while its gaps are usually too narrow, and its spin splittings have had only one test against measurement (Sakano et al., arXiv:1205.3005)."}, "notes": ["The bands, and so the gap, were made self-consistent with spin–orbit coupling, with no atom moved.", "The crystal has an inversion, which with time reversal keeps every level twofold, so no band's spins are split.", "The remaining notes are on the crystal's structure and ground state.", "The gap of a halide in r²SCAN is typically 25 to 35% too narrow, by our tests."], "structure": {"cell": {"a": 4.349, "c": 9.622}, "sites": [["Rb", "2g", 0, 0, 0.2812], ["K", "1c", 0.5, 0.5, 0], ["Ca", "1d", 0.5, 0.5, 0.5], ["F", "1a", 0, 0, 0], ["F", "2e", 0, 0.5, 0.5], ["F", "2h", 0.5, 0.5, 0.2654]], "relaxed_in": "r²SCAN", "starting_structure": "a calculated one from the Alexandria database"}, "values": {"r²SCAN_gap_without_the_coupling_eV": 6.12, "r²SCAN_gap_with_the_coupling_eV": 6.12, "valence_top_at": "A", "conduction_bottom_at": "Γ", "valence_spin_splitting_meV": 0, "valence_spin_splitting_coefficient_α_eV_Å": 0, "conduction_spin_splitting_meV": 0, "conduction_spin_splitting_coefficient_α_eV_Å": 0}, "ground_state": {"method": "r²SCAN", "program": "dft", "energy_above_hull_meV_per_atom": 36, "magnetic_order": "none"}, "notes_on_the_results": {"notes": ["Without the coupling, the valence edge at A has three levels within 143 meV. With it, the second pair of levels there lies 131 meV lower than the first, and the third 166 meV lower. The closest fit to one threefold level has a split-off energy of 48 meV. That doesn't count as a value, since unrelated levels can fit so small an energy by chance.", "Without the coupling, the conduction edge isn't a threefold level that lies clear of the other bands, so it gets no split-off energy."]}, "run_times": {"this_property": ["r²SCAN+SOC single point with band energies (9 atoms, 64 k-points, with a search for the band edges over many further k-points): 22 s on 16 vCPUs (Intel Xeon)."]}}